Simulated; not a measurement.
{"formula": "PdPtB", "space_group": "Pmn2_1", "property": "relaxed structure and formation energy", "method": {"name": "r²SCAN", "program": "our DFT code", "known_error": "On alloys and other crystals with few anions or none in our tests, it missed measured formation enthalpies by 0.05 eV per atom and volumes by 1.5% on average. Its competing phases and elements may have used any of our builds. Put on one zero, their energies agreed within 0.13 meV per atom in nine of ten, but about one magnetic run in fifty ended in another state."}, "notes": ["A learned potential took the relaxation's first steps, and DFT finished it. No distortion of lower symmetry was looked for, except any that an order of spins or orbitals brings, so the crystal may be unstable against one.", "The values with spin–orbit coupling rest on a further run, with no atom moved. All the others leave it out. In our tests on six compounds, our DFT code and VASP differed by 0.01 eV per atom on average in the coupling's effect on the formation energy.", "The hull is built from a list of measured and predicted phases of these elements, in the same method. Most of those were relaxed by a learned potential and then loosely by DFT, which in a few left the potential's cell as it was.", "In our tests the cohesive energies of 22 transition metals missed by 0.4 eV per atom on average, and a compound carries its elements' errors in proportion.", "The states at the Fermi level are averaged over about 0.1 eV.", "The formation energy is relative to fcc Pd (ferromagnetic in r²SCAN, unlike the real metal; the moments lower that metal by about 10 meV per Pd atom), fcc Pt and α-rhombohedral B."], "values": {"formation_energy_eV_per_atom": -0.304, "energy_above_hull_meV_per_atom": 11, "cohesive_energy_eV_per_atom": 5.63, "band_gap_eV": 0.0, "states_at_fermi_level_per_eV_per_atom": 0.26, "unenhanced_sommerfeld_coefficient_mJ_per_K2_per_mol_of_atoms": 0.61, "density_g_per_cm3": 13.37, "volume_Å3_per_atom": 12.93, "magnetic_order": "none", "formation_energy_with_spin_orbit_eV_per_atom": -0.28, "band_gap_with_spin_orbit_eV": 0.0, "states_at_fermi_level_with_spin_orbit_per_eV_per_atom": 0.27, "dimensions_of_bonding": 3, "is_polar": true, "nearest_neighbours_Å": {"Pt–B": 2.1, "Pd–B": 2.15}, "neighbours": {"Pd": "3 B (1 at 2.15 and 2 at 2.18 Å), 2 Pt at 2.80 and 2.86 Å and 4 Pd at 2.93 Å", "Pt": "3 B (2 at 2.10 and 1 at 2.14 Å), 2 Pd at 2.80 and 2.86 Å and 4 Pt at 2.94 Å", "B": "3 Pt (2 at 2.10 and 1 at 2.14 Å) and 3 Pd (1 at 2.15 and 2 at 2.18 Å) [BPt₃Pd₃ octahedron, angles 82 to 101°]"}, "lowest_mixture_of_other_formulas": [{"formula": "Pd3PtB2", "space_group": "Pm", "share_of_atoms": 0.5, "formation_energy_eV_per_atom": -0.3, "structure_is_from": "OQMD"}, {"formula": "PdPt3B2", "space_group": "Pm", "share_of_atoms": 0.5, "formation_energy_eV_per_atom": -0.302, "structure_is_from": "OQMD"}], "energy_above_that_mixture_meV_per_atom": -2}, "structure": {"cell": {"a": 3.223, "b": 5.321, "c": 4.523}, "sites": [["Pd", "2a", 0, 0.0882, 0], ["Pt", "2a", 0, 0.4079, 0.4922], ["B", "2a", 0, 0.7426, 0.7548]], "relaxed_in": "r²SCAN", "before_relaxation": {"source": "a calculated one from the Open Quantum Materials Database", "space_group": "Pmn2_1", "cell": {"a": 3.228, "b": 5.22, "c": 4.676}, "sites": [["Pd", "2a", 0, 0.0917, 0], ["Pt", "2a", 0, 0.4049, 0.494], ["B", "2a", 0, 0.7414, 0.7541]]}}, "notes_on_the_results": {"notes": ["The crystal lies 11 meV per atom above another structure of this formula, one from Alexandria in space group Pmn2_1 too but with its atoms arranged differently. That structure has a formation energy of −0.314 eV per atom and 12.9 Å³ per atom, and is listed with 18 atoms in its primitive cell. On its own mesh of k-points, that structure's gap is zero in r²SCAN.", "No lower state came from starting with parallel spins."]}, "run_times": {"relaxation_and_ground_state": ["The learned potential PET-MAD, first guess at the structure, which DFT may not use (6 atoms): 12 s on 4 vCPUs (AMD EPYC).", "Our DFT code, r²SCAN single point, 5 runs (6 atoms): from 7 s (120 k-points, spin-polarised) to 14 s (1,120 k-points) on 4 vCPUs (AMD EPYC), summing to 48 s.", "Our DFT code, r²SCAN relaxation (6 atoms, 480 k-points, 7 steps): 19 s on 4 vCPUs (AMD EPYC).", "Our DFT code, r²SCAN single point with band energies (6 atoms, 540 k-points, bands at 462 k-points): 7 s on 16 vCPUs (AMD EPYC).", "Our DFT code, r²SCAN single point with density of states (6 atoms, 324 k-points, 2,592-point k-mesh for the density of states): 25 s on 4 vCPUs (Intel Xeon).", "Our DFT code, r²SCAN+SOC single point with density of states (6 atoms, 324 k-points, 2,592-point k-mesh for the density of states): 31 s on 16 vCPUs (Intel Xeon).", "Together these used 17 vCPU-minutes."]}}